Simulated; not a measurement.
{"series": "Capture at the (+1/0) level of O_i in α-Al₂O₃, alone and with a neighbouring defect", "what_changes": "the neighbour", "about": "These values are gathered from the members' own records, and the series may have further members that aren't given here. A pair of members is compared in the methods that have both. The methods disagree on it if two put it in opposite orders, each by more than any stated margin, and it's otherwise too close to tell if one is within that margin. Signs are counted likewise. A percentage is null where the mean size is within the margin. Agreement between methods doesn't show that they're right.", "quantities": [{"quantity": "the level above the valence band, in eV", "methods_and_checks": ["DFT, in supercells of 120 to 224 sites, with the screened hybrid HSE06, r²SCAN with 1/ε∞ of exact exchange (DD-r²SCAN), the middle-range hybrid HISS and plain r²SCAN. Each has its own band edges and its own curves, along the line between the two charges' minima. A small v is a vacancy. HSE06's levels passed their lab check, missing 55 measured ones, mostly in Si, Ge and GaN, by 0.13 eV on average (10% of the gap), while HISS's and r²SCAN's failed it. HSE06's differences within a host missed by 0.14 eV, nearly their own mean size, its only three in oxides were about 0.4 eV too shallow, and no gate oxide or silicon nitride was checked."], "members": [{"member": "O_i", "note": "Its own record has further notes.", "HSE06": 1.23, "DD-r²SCAN": 2.22, "HISS": 1.71, "r²SCAN": 0.55}, {"member": "H_i–O_i", "note": "0 is never the stable charge. Its own record has further notes.", "HSE06": 3.7, "DD-r²SCAN": 4.66, "HISS": 4.38, "r²SCAN": 2.71}, {"member": "F_O–O_i", "note": "0 is never the stable charge if another defect of the same atoms counts at -1. Its own record has further notes. In F_O–O_i(0), F has left its site.", "HSE06": 3.27, "DD-r²SCAN": 4.23, "HISS": 4.0, "r²SCAN": 2.19}, {"member": "Cl_O–O_i", "note": "0 is never the stable charge. Its own record has further notes.", "HSE06": 4.22, "DD-r²SCAN": 5.21, "HISS": 4.94, "r²SCAN": 3.22}, {"member": "Ga_Al–O_i", "note": "Its own record has further notes.", "HSE06": 1.35, "DD-r²SCAN": 2.33, "HISS": 1.85, "r²SCAN": 0.65}, {"member": "Ge_Al–O_i", "note": "0 is never the stable charge. Its own record has further notes.", "HSE06": 4.11, "DD-r²SCAN": 5.13, "HISS": 4.84, "r²SCAN": 3.12}, {"member": "Y_Al–O_i", "note": "Its own record has further notes.", "HSE06": 1.22, "DD-r²SCAN": 2.15, "HISS": 1.65, "r²SCAN": 0.61}, {"member": "La_Al–O_i", "HSE06": 1.41, "DD-r²SCAN": 2.36, "HISS": 1.87, "r²SCAN": 0.78}], "agreement": {"margin": 0.03, "all methods": {"on_each_member's_sign": {"agree": 8, "disagree": 0}, "on_each_pair's_order": {"agree": 26, "disagree": 1, "too_close_to_tell": 1}}, "DD-r²SCAN against HSE06": {"on_each_member's_sign": {"agree": 8, "disagree": 0}, "on_each_pair's_order": {"agree": 26, "disagree": 0, "too_close_to_tell": 2}, "mean_difference": 0.973, "mean_absolute_difference_as_percent_of_the_mean_size": 37.9, "mean_absolute_difference_in_changes_between_members_as_percent_of_their_mean_size": 2.1}, "HISS against HSE06": {"on_each_member's_sign": {"agree": 8, "disagree": 0}, "on_each_pair's_order": {"agree": 26, "disagree": 0, "too_close_to_tell": 2}, "mean_difference": 0.591, "mean_absolute_difference_as_percent_of_the_mean_size": 23.1, "mean_absolute_difference_in_changes_between_members_as_percent_of_their_mean_size": 9.8}, "r²SCAN against HSE06": {"on_each_member's_sign": {"agree": 8, "disagree": 0}, "on_each_pair's_order": {"agree": 27, "disagree": 0, "too_close_to_tell": 1}, "mean_difference": -0.835, "mean_absolute_difference_as_percent_of_the_mean_size": 32.6, "mean_absolute_difference_in_changes_between_members_as_percent_of_their_mean_size": 14.4}}}, {"quantity": "the mean of the two charges' relaxation energies, in eV", "methods_and_checks": ["DFT, in supercells of 120 to 224 sites, with the screened hybrid HSE06, r²SCAN with 1/ε∞ of exact exchange (DD-r²SCAN), the middle-range hybrid HISS and plain r²SCAN. Each has its own band edges and its own curves, along the line between the two charges' minima. A small v is a vacancy. These missed their lab check: 20 in HSE06, mostly in GaN, were too large by 0.17 eV on average (53% of their mean), as an offset and not a factor, though changes within a host were good to 28%."], "members": [{"member": "O_i", "note": "Its own record has further notes. r²SCAN's rests on an extended curve.", "HSE06": 1.64, "DD-r²SCAN": 1.84, "HISS": 1.85}, {"member": "H_i–O_i", "note": "0 is never the stable charge. Its own record has further notes. HSE06's and r²SCAN's rest on an extended curve.", "HSE06": 3.85, "DD-r²SCAN": 4.29, "HISS": 4.43, "r²SCAN": 3.36}, {"member": "F_O–O_i", "note": "0 is never the stable charge if another defect of the same atoms counts at -1. Its own record has further notes. In F_O–O_i(0), F has left its site. HSE06's, DD-r²SCAN's, HISS's and r²SCAN's rest on an extended curve.", "HSE06": 4.75, "DD-r²SCAN": 5.23, "HISS": 5.39, "r²SCAN": 4.08}, {"member": "Cl_O–O_i", "note": "0 is never the stable charge. Its own record has further notes. HSE06's, HISS's and r²SCAN's rest on an extended curve.", "HSE06": 3.93, "DD-r²SCAN": 4.24, "HISS": 4.38, "r²SCAN": 3.48}, {"member": "Ga_Al–O_i", "note": "Its own record has further notes. r²SCAN's rests on an extended curve.", "HSE06": 1.66, "DD-r²SCAN": 1.85, "HISS": 1.86, "r²SCAN": 1.42}, {"member": "Ge_Al–O_i", "note": "0 is never the stable charge. Its own record has further notes.", "HSE06": 3.34, "DD-r²SCAN": 3.72, "HISS": 3.71, "r²SCAN": 3.12}, {"member": "Y_Al–O_i", "note": "Its own record has further notes. r²SCAN's rests on an extended curve.", "HSE06": 1.45, "DD-r²SCAN": 1.65, "HISS": 1.66, "r²SCAN": 1.14}, {"member": "La_Al–O_i", "HSE06": 1.41, "DD-r²SCAN": 1.62, "HISS": 1.64, "r²SCAN": 1.07}]}, {"quantity": "the classical barrier to capturing an electron, in eV, where the level is in the gap and the curves give one under 2.5", "methods_and_checks": ["DFT, in supercells of 120 to 224 sites, with the screened hybrid HSE06, r²SCAN with 1/ε∞ of exact exchange (DD-r²SCAN), the middle-range hybrid HISS and plain r²SCAN. Each has its own band edges and its own curves, along the line between the two charges' minima. A small v is a vacancy. These missed their lab check: half of 16 in HSE06 were 0.12 to 2.3 eV where the measured activation energy is under 0.09, so a high one doesn't show that the real capture is slow."], "members": [{"member": "O_i", "note": "Its own record has further notes. HSE06's is not found, as the level stops moving."}, {"member": "H_i–O_i", "note": "0 is never the stable charge. Its own record has further notes. HSE06's, DD-r²SCAN's and r²SCAN's rest on an extended curve.", "HSE06": 0.01, "DD-r²SCAN": 0.0, "HISS": 0.01, "r²SCAN": 0.0}, {"member": "F_O–O_i", "note": "0 is never the stable charge if another defect of the same atoms counts at -1. Its own record has further notes. In F_O–O_i(0), F has left its site. HSE06's, DD-r²SCAN's, HISS's and r²SCAN's rest on an extended curve.", "HSE06": 0.04, "DD-r²SCAN": 0.0, "HISS": 0.03, "r²SCAN": 0.01}, {"member": "Cl_O–O_i", "note": "0 is never the stable charge. Its own record has further notes. HSE06's, HISS's and r²SCAN's rest on an extended curve.", "HSE06": 0.03, "DD-r²SCAN": 0.0, "HISS": 0.02, "r²SCAN": 0.01}, {"member": "Ga_Al–O_i", "note": "Its own record has further notes. HSE06's is over 2.5."}, {"member": "Ge_Al–O_i", "note": "0 is never the stable charge. Its own record has further notes. HSE06's, DD-r²SCAN's, HISS's and r²SCAN's rest on an extended curve.", "HSE06": 0.02, "DD-r²SCAN": 0.0, "HISS": 0.01, "r²SCAN": 0.0}, {"member": "Y_Al–O_i", "note": "Its own record has further notes. HSE06's is over 2.5."}, {"member": "La_Al–O_i", "note": "HSE06's is over 2.5."}], "agreement": {"margin": 0.03, "all methods": {"on_each_member's_sign": {"agree": 0, "disagree": 0, "too_close_to_tell": 4}, "on_each_pair's_order": {"agree": 0, "disagree": 0, "too_close_to_tell": 6}}, "DD-r²SCAN against HSE06": {"on_each_member's_sign": {"agree": 0, "disagree": 0, "too_close_to_tell": 4}, "on_each_pair's_order": {"agree": 0, "disagree": 0, "too_close_to_tell": 6}, "mean_difference": -0.025, "mean_absolute_difference_as_percent_of_the_mean_size": null, "mean_absolute_difference_in_changes_between_members_as_percent_of_their_mean_size": null}, "HISS against HSE06": {"on_each_member's_sign": {"agree": 0, "disagree": 0, "too_close_to_tell": 4}, "on_each_pair's_order": {"agree": 0, "disagree": 0, "too_close_to_tell": 6}, "mean_difference": -0.0075, "mean_absolute_difference_as_percent_of_the_mean_size": null, "mean_absolute_difference_in_changes_between_members_as_percent_of_their_mean_size": null}, "r²SCAN against HSE06": {"on_each_member's_sign": {"agree": 0, "disagree": 0, "too_close_to_tell": 4}, "on_each_pair's_order": {"agree": 0, "disagree": 0, "too_close_to_tell": 6}, "mean_difference": -0.02, "mean_absolute_difference_as_percent_of_the_mean_size": null, "mean_absolute_difference_in_changes_between_members_as_percent_of_their_mean_size": null}}}, {"quantity": "the classical barrier to capturing a hole, in eV, where the level is in the gap and the curves give one under 2.5", "methods_and_checks": ["DFT, in supercells of 120 to 224 sites, with the screened hybrid HSE06, r²SCAN with 1/ε∞ of exact exchange (DD-r²SCAN), the middle-range hybrid HISS and plain r²SCAN. Each has its own band edges and its own curves, along the line between the two charges' minima. A small v is a vacancy. These missed their lab check: half of 16 in HSE06 were 0.12 to 2.3 eV where the measured activation energy is under 0.09, so a high one doesn't show that the real capture is slow."], "members": [{"member": "O_i", "note": "Its own record has further notes. HSE06's, DD-r²SCAN's, HISS's and r²SCAN's rest on an extended curve.", "HSE06": 0.03, "DD-r²SCAN": 0.03, "HISS": 0.0}, {"member": "H_i–O_i", "note": "0 is never the stable charge. Its own record has further notes.", "r²SCAN": 0.02}, {"member": "F_O–O_i", "note": "0 is never the stable charge if another defect of the same atoms counts at -1. Its own record has further notes. In F_O–O_i(0), F has left its site.", "DD-r²SCAN": 0.02}, {"member": "Cl_O–O_i", "note": "0 is never the stable charge. Its own record has further notes.", "r²SCAN": 0.07}, {"member": "Ga_Al–O_i", "note": "Its own record has further notes. HSE06's, DD-r²SCAN's and r²SCAN's rest on an extended curve.", "HSE06": 0.01, "DD-r²SCAN": 0.08, "HISS": 0.0, "r²SCAN": 0.08}, {"member": "Ge_Al–O_i", "note": "0 is never the stable charge. Its own record has further notes.", "r²SCAN": 0.05}, {"member": "Y_Al–O_i", "note": "Its own record has further notes. DD-r²SCAN's, HISS's and r²SCAN's rest on an extended curve.", "HSE06": 0.0, "DD-r²SCAN": 0.09, "HISS": 0.0, "r²SCAN": 0.04}, {"member": "La_Al–O_i", "note": "HSE06's, DD-r²SCAN's and HISS's rest on an extended curve.", "HSE06": 0.01, "HISS": 0.02, "r²SCAN": 0.0}]}]}